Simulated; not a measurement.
{"formula": "FrAgPaS3", "space_group": "Cmcm", "property": "refractive index and optical absorption", "method": {"name": "r²SCAN+rVV10 by independent particles, moved to HSE06's gap, without excitons, local fields, phonons or spin–orbit coupling", "program": "dft", "known_error": "We have no test on magnets, and in our tests on 54 other crystals with direct gaps over 1.2 eV, it missed the refractive index measured below the gap by 3% on average."}, "notes": ["Spin–orbit coupling, which is left out, splits a partly filled f shell, and may change the gap and this spectrum markedly.", "The onsets share the error of HSE06's gap. We have no test on such magnets, and in our tests on four magnetic dioxides of actinides HSE06 missed the measured gap by 0.3 eV on average.", "The remaining notes are on the crystal's structure and ground state.", "Nearly all the compounds of Fr from which the hull is built are copies of like elements' compounds, so a missing competing phase is likelier than usual.", "Few compounds of Pa have been made, so a missing competing phase is likelier than usual.", "A partly filled 5f shell has several states in r²SCAN, and a calculation can end in one that is up to 0.1 eV per atom above the lowest, with another gap and another ranking of the magnetic orders.", "r²SCAN puts the filled 5f levels of protactinium too high and the empty ones too low, so the real gap may be much wider than r²SCAN's.", "With spin–orbit coupling a gap in r²SCAN+rVV10 is usually too narrow, so it needn't be nearer the real one than the gap without.", "r²SCAN+rVV10 can choose the wrong magnetic order, or give one to a crystal that really has none."], "caution": "Some of these results are doubtful; see the notes after them.", "values": {"refractive_index_at_long_wavelengths": 2.19, "electronic_permittivity": 4.82, "refractive_index_at_589_nm": 2.28, "refractive_index_at_589_nm_by_polarisation": {"along a": 2.34, "along b": 2.15, "along c": 2.35}, "birefringence_at_long_wavelengths": 0.16, "birefringence_at_589_nm": 0.202, "abbe_number": null, "onset_of_direct_absorption_at_1_per_μm_eV": 2.66, "onset_above_band_gap_eV": 0.03, "onset_of_direct_absorption_at_10_per_μm_eV": 4.62, "direct_absorption_at_589_nm_per_μm": 0, "efficiency_of_an_ideal_solar_cell_0.5_μm_thick_by_direct_absorption_percent": 8.3}, "structure": {"cell": {"a": 4.162, "b": 15.401, "c": 10.63}, "sites": [["Fr", "4c", 0, 0.2589, 0.25], ["Ag", "4c", 0, 0.5443, 0.25], ["Pa", "4a", 0, 0, 0], ["S", "4c", 0, 0.9469, 0.25], ["S", "8f", 0, 0.3842, 0.5393]], "relaxed_in": "r²SCAN+rVV10", "starting_structure": "a guess, made by putting other elements into another crystal's structure, with its cell estimated from like compounds, by learned potentials and a fit to DFT's volumes"}, "ground_state": {"method": "r²SCAN+rVV10", "program": "dft", "energy_above_hull_meV_per_atom": 48, "magnetic_order": "antiferromagnetic"}, "notes_on_the_results": {"notes": ["Every transition is moved up by 1.82 eV, which makes the least direct gap 2.64 eV, as in HSE06. That is also its band gap, to within 0.02 eV.", "The transition across r²SCAN+rVV10's least direct gap is forbidden or nearly so: its Kane energy 2|p|²/m is under 0.01 eV. No transition at that point up to 3.0 eV higher has a mean Kane energy of 1 eV.", "Some polarisation reaches 1 per μm at 2.64 eV, and at 3.04 eV all of them do, a spread of 0.41 eV. By axis, it is first reached at 2.71 eV along a, 3.04 eV along b and 2.64 eV along c. In between, the strongest absorption falls back to 1.8 per μm, at 2.95 eV.", "Up to 10 eV, the mean ε₂, smoothed by 0.1 eV, has peaks of 0.51 at 3.1 eV, 6.5 at 6.0 eV and 5.3 at 8.5 eV.", "The mean index rises by 0.0937 from 656 to 486 nm, for an Abbe number of 13.7, which doesn't count, since the crystal absorbs at or near those wavelengths.", "Sunlight (AM1.5G) offers 4.8 mA/cm² above the band gap of 2.62 eV, of which a film 500 nm thick on a mirror, with no reflection at its front, absorbs 3.9. With only the radiative loss of a perfect absorber with that gap, a film's efficiency would be 8.3%. That is as uncertain as the absorption near the edge.", "The shift exceeds the gap that it corrects, so the strength of the absorption near the edge is uncertain. Where that absorption is strong, the index is uncertain too, even at long wavelengths. In a magnet one shift for all transitions is crude, and those within an ion's own shell, which colour many such crystals, are missing. With Pa, spin–orbit coupling could lower the edge by anything from almost nothing to about 1.2 eV, and no value from this spectrum is corrected for that. If p, d or f levels of Pa form a band edge, spin–orbit coupling mixes them, which can brighten a weak or forbidden transition, though not one that parity forbids, and can shrink the spread between polarisations. r²SCAN+rVV10 misplaces the f levels of Pa, so the transitions from or to them are unreliable.", "The remaining notes are on the crystal's structure and ground state.", "The ground state's moments on protactinium are the spins alone, without the orbital moments that spin–orbit coupling brings. The real moments on protactinium, and their order, may be quite different, or they may vanish.", "The ground state's band edges weren't searched for again with spin–orbit coupling, so its gap with that may be too wide."]}, "run_times": {"this_property": ["HSE06 single point with band energies, 2 runs (24 atoms, 6 k-points, bands at 3 k-points, spin-polarised): 9.5 to 13 min each on 32 vCPUs (Intel Xeon).", "PBEsol+U single point, 2 runs (24 atoms, 4 k-points, spin-polarised): 38 s to 8.2 min each on 4 vCPUs (Intel Xeon).", "PBEsol+U search for the lowest filling of the orbitals (24 atoms, 4 k-points, spin-polarised, light settings): 6.0 min on 4 vCPUs (Intel Xeon).", "r²SCAN+rVV10 single point with independent-particle optics, 2 runs (24 atoms, 60 k-points, spin-polarised): 5.8 min (1 k-point for the optics, 85 empty bands) and 1.8 h (169 empty bands, k·p interpolation between the k-points) on 16 vCPUs (Intel Xeon).", "Together these used 43 vCPU-hours."]}}